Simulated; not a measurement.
{"material": "amorphous SiO₂/largely crystalline HfO₂ with an oxide layer of 75% Ho and 25% Ba", "family": "dipole layers between amorphous silica and largely crystalline hafnia", "design": {"dopant": "Ba", "codopant": "Ho", "share": 75}, "added_cations_1e14_per_cm2": {"Ba": 1.81, "Ho": 5.44}, "method": "Learned potentials made this structure. NEP89 quenched the two films, and PET-MAD relaxed them, and then, with every mass set to 25 u, melted the middle of the stack at 5000 K, held it at 3200 K for 4.5 ps, cooled it to 1400 K in 9 ps and then to 100 K, and relaxed it. r²SCAN in our DFT code at 500 eV (PAW, Γ point, dipole correction) then relaxed it for up to 12 steps, towards 0.12 eV/Å. Atoms tagged 0 stayed where the potentials put them, and those tagged 2 moved as one body. The undoped stacks' and crystalline oxides' values were calculated beforehand in our DFT code, with the same PAW files. A threshold shift is the vacuum step of a blank, which is the same stack with a layer of HfO₂, less this stack's. The learned potential is poor for open 4f shells, so it melted Y in place of Ho, and only the DFT relaxation tells the two apart. There Ho is trivalent, with its 4f electrons held in the core, so their levels are left out of the gap.", "check_against_measurements": "This method missed its check: for six elements, differences between mean shifts were 0.32 V off, where 0.25 was allowed and predicting no change gives 0.44. That supports a large change's direction, and not its size. The other quantities are unchecked. No measured shift was compared for Ba. No measured shift was compared for Ho.", "limits": "There is no silicon channel, gate metal or fixed charge, and the layer was put at the interface by hand. The potentials have no explicit long-range electrostatics. PET-MAD's energies favour large dipoles more than r²SCAN's do, so it probably exaggerates differences between layers. The slab's free faces can set its gap. The melt's height is fixed by an assumed volume for each oxide, which the added thickness mostly repeats.", "note": "This is one small glass. Its step scatters from glass to glass by 0.6 to 1.2 V, depending on the layer, so only the mean of many is a prediction. A state's shares are as our DFT code divides it among the atoms, and another division would give other shares.", "caution": "Some of these results are doubtful; see the notes after them.", "zero_of_the_shifts": "The blank only adds HfO₂ to HfO₂, which should shift nothing, yet its vacuum step lies 0.26 ± 0.05 V from that of the stack with no layer, for an unknown cause. So the zero of these shifts is unsure by about that much, and those from the blank were mostly more negative than the measured ones.", "threshold_shift_of_all_cells_V": {"mean": -0.553, "standard_error": 0.078, "cells": 128, "mean_from_the_stack_with_no_layer": -0.289}, "r2SCAN": {"vacuum_step_hafnia_less_silica_eV": -1.513, "slab_gap_eV": 4.103, "highest_filled_state_shares": {"Si": 0.0, "O": 0.94, "Hf": 0.01, "Ba": 0.01, "Ho": 0.04}, "lowest_empty_state_shares": {"Si": 0.0, "O": 0.39, "Hf": 0.6, "Ba": 0.0, "Ho": 0.0}, "threshold_shift_V": -0.404, "largest_force_left_eV_per_angstrom": 0.085, "dopants": {"Ba": {"effective_coordination_number": 4.89, "oxygen_bond_angstrom": 2.671, "share_of_its_oxygens_on_Si": 0.67, "share_of_its_oxygens_on_Hf": 0.44}, "Ho": {"effective_coordination_number": 5.51, "oxygen_bond_angstrom": 2.238, "share_of_its_oxygens_on_Si": 0.23, "share_of_its_oxygens_on_Hf": 0.81}}, "Si_O_Si_bridges": 41, "oxygens_on_one_Si": 14, "O_O_bonds": 0}, "structure_from_the_learned_potentials": {"cell_angstrom": [10.5, 10.5, 29.0], "elements": "Si Si O O Si O Si O O O O O Si O O O Si O O O O Si O O Si O O O O O Si O O O O O O Si O O Si O O O Si O O O O O O Si O Si O O O Si O Si Si O Si Si Si Si Si O Si O Si O O O O Hf O Hf O O Hf O O Hf Hf Hf O Hf Hf O Hf O O O O O O O O Hf Hf O O O Hf Hf O Hf O O O O O Hf O O Hf Hf O O O Hf O O O O O Hf O O O Hf Hf O O O O Hf Hf Hf O O O O O Ba Ho Ho O O O O Ho O O Ho Ba Ho O O Ho O O", "tags": "1110110010101001010011110011100110001110111001110010000001111010000001102221222211111211211112222121222122122211211222111121112111222122112121211111111111111111111", "positions_angstrom": [[9.845, 7.838, 11.338], [10.135, 4.937, 10.973], [9.329, 7.731, 9.809], [8.092, 8.083, 7.575], [0.22, 2.911, 8.946], [8.539, 7.77, 12.339], [3.524, 4.917, 7.6], [3.116, 3.634, 6.656], [2.796, 6.566, 13.576], [4.098, 6.416, 5.108], [4.497, 3.62, 11.522], [0.769, 2.7, 5.679], [7.816, 8.339, 15.613], [2.774, 8.664, 6.078], [2.64, 6.227, 7.241], [7.571, 1.282, 9.559], [5.498, 5.743, 5.741], [0.294, 4.46, 9.558], [1.29, 6.825, 5.153], [4.812, 10.078, 5.672], [7.874, 10.095, 11.634], [5.001, 4.37, 10.167], [0.1, 6.375, 11.553], [3.137, 0.734, 10.367], [6.309, 0.128, 5.867], [5.06, 5.32, 7.247], [6.319, 0.655, 15.23], [5.916, 5.765, 10.473], [3.704, 4.581, 9.202], [6.863, 2.955, 7.31], [2.055, 2.389, 6.635], [5.002, 1.812, 8.825], [7.183, 6.985, 14.914], [10.346, 6.828, 7.494], [1.585, 2.335, 8.194], [8.13, 5.674, 8.588], [0.97, 1.598, 12.775], [6.826, 0.47, 10.761], [5.966, 3.275, 13.658], [6.619, 6.899, 5.684], [10.27, 2.323, 12.033], [10.37, 2.071, 10.33], [3.083, 9.315, 13.192], [3.594, 10.123, 8.108], [2.75, 7.057, 5.847], [8.502, 4.868, 10.953], [6.433, 3.703, 9.608], [5.56, 10.148, 10.113], [6.418, 1.572, 5.107], [9.166, 7.465, 5.253], [6.234, 1.566, 11.785], [3.431, 10.082, 6.501], [10.021, 4.987, 5.742], [7.791, 7.989, 5.967], [2.642, 0.963, 6.137], [6.151, 4.342, 5.133], [6.517, 0.387, 7.452], [2.836, 8.028, 14.168], [0.344, 9.012, 11.606], [4.294, 0.426, 9.35], [5.138, 2.474, 12.531], [9.66, 3.036, 7.662], [7.319, 5.072, 9.868], [9.029, 7.041, 8.414], [10.364, 6.546, 5.883], [6.956, 3.012, 5.677], [6.589, 1.735, 8.337], [8.534, 3.008, 5.28], [9.867, 3.431, 6.088], [0.124, 3.953, 12.157], [7.663, 9.045, 12.876], [7.341, 9.453, 5.414], [5.932, 7.408, 23.886], [8.325, 9.157, 21.879], [3.125, 0.408, 23.834], [0.156, 3.816, 18.103], [5.603, 2.158, 22.076], [9.742, 0.404, 22.365], [5.932, 0.408, 23.887], [3.075, 9.159, 21.877], [5.466, 7.514, 18.183], [1.301, 0.524, 16.641], [6.819, 4.131, 19.592], [0.297, 0.417, 18.45], [8.083, 5.737, 16.289], [7.076, 9.157, 23.464], [9.428, 7.368, 20.221], [3.136, 1.942, 19.781], [4.49, 7.408, 22.36], [9.55, 9.314, 18.27], [8.215, 9.212, 19.736], [9.4, 0.391, 20.243], [4.103, 8.398, 15.207], [5.603, 5.657, 22.074], [3.074, 2.159, 21.878], [0.683, 0.405, 23.89], [3.074, 5.661, 21.878], [1.331, 5.346, 18.738], [8.373, 3.909, 23.839], [2.955, 5.856, 19.771], [1.828, 5.655, 23.465], [5.932, 3.909, 23.888], [0.353, 9.156, 22.077], [6.724, 8.85, 16.752], [7.077, 5.657, 23.465], [1.828, 2.156, 23.465], [9.205, 5.459, 18.009], [7.077, 2.157, 23.465], [0.682, 3.906, 23.893], [3.123, 3.908, 23.833], [4.071, 6.061, 18.125], [4.223, 9.195, 17.988], [8.324, 2.159, 21.88], [2.614, 9.486, 16.502], [3.887, 0.45, 15.888], [3.124, 7.408, 23.836], [9.74, 7.406, 22.365], [4.491, 3.909, 22.361], [1.743, 0.363, 19.873], [4.223, 1.815, 18.066], [3.894, 3.904, 20.05], [8.135, 5.545, 19.824], [0.352, 5.656, 22.078], [4.085, 3.893, 16.076], [9.498, 3.987, 20.154], [1.814, 7.494, 20.078], [0.352, 2.156, 22.08], [4.829, 10.241, 14.145], [4.394, 7.53, 20.157], [6.388, 5.807, 17.246], [0.684, 7.406, 23.89], [1.829, 9.154, 23.464], [9.74, 3.905, 22.366], [1.635, 8.996, 18.151], [8.373, 7.408, 23.839], [8.374, 0.406, 23.837], [4.261, 0.327, 20.306], [2.987, 9.158, 19.788], [4.492, 0.409, 22.362], [5.767, 0.564, 17.254], [5.602, 9.159, 22.074], [1.679, 2.543, 18.502], [8.324, 5.66, 21.88], [9.596, 2.032, 18.078], [8.88, 2.086, 12.77], [0.54, 5.541, 14.303], [7.695, 2.312, 14.517], [0.201, 7.34, 18.47], [6.897, 0.046, 18.983], [1.592, 8.282, 15.209], [4.105, 1.398, 13.183], [6.735, 2.278, 17.432], [1.878, 10.487, 11.819], [6.066, 9.025, 13.122], [9.123, 7.535, 16.294], [2.597, 2.422, 16.321], [5.049, 5.583, 14.294], [5.206, 3.957, 17.927], [8.266, 9.363, 14.404], [8.473, 4.21, 15.202], [7.936, 2.131, 19.522], [7.043, 7.424, 19.395], [0.827, 3.85, 16.261]]}, "structure_after_r2SCAN": {"cell_angstrom": [10.5, 10.5, 29.0], "elements": "Si Si O O Si O Si O O O O O Si O O O Si O O O O Si O O Si O O O O O Si O O O O O O Si O O Si O O O Si O O O O O O Si O Si O O O Si O Si Si O Si Si Si Si Si O Si O Si O O O O Hf O Hf O O Hf O O Hf Hf Hf O Hf Hf O Hf O O O O O O O O Hf Hf O O O Hf Hf O Hf O O O O O Hf O O Hf Hf O O O Hf O O O O O Hf O O O Hf Hf O O O O Hf Hf Hf O O O O O Ba Ho Ho O O O O Ho O O Ho Ba Ho O O Ho O O", "tags": "1110110010101001010011110011100110001110111001110010000001111010000001102221222211111211211112222121222122122211211222111121112111222122112121211111111111111111111", "positions_angstrom": [[9.927, 7.798, 11.305], [10.149, 4.895, 10.949], [9.354, 7.726, 9.801], [8.092, 8.083, 7.575], [0.219, 2.895, 8.93], [8.65, 7.74, 12.334], [3.524, 4.917, 7.6], [3.116, 3.634, 6.656], [2.957, 6.54, 13.456], [4.098, 6.416, 5.108], [4.535, 3.56, 11.477], [0.769, 2.7, 5.679], [7.952, 8.39, 15.505], [2.774, 8.664, 6.078], [2.64, 6.227, 7.241], [7.572, 1.294, 9.559], [5.498, 5.743, 5.741], [0.307, 4.438, 9.536], [1.29, 6.825, 5.153], [4.812, 10.078, 5.672], [7.961, 10.022, 11.51], [5.021, 4.346, 10.142], [0.161, 6.326, 11.5], [3.206, 0.69, 10.407], [6.309, 0.128, 5.867], [5.06, 5.32, 7.247], [6.398, 0.647, 15.111], [5.922, 5.743, 10.478], [3.716, 4.572, 9.196], [6.863, 2.955, 7.31], [2.055, 2.389, 6.635], [5.009, 1.799, 8.84], [7.301, 7.059, 14.779], [10.346, 6.828, 7.494], [1.585, 2.335, 8.194], [8.13, 5.674, 8.588], [0.92, 1.525, 12.738], [6.855, 0.394, 10.711], [6.049, 3.224, 13.563], [6.619, 6.899, 5.684], [10.246, 2.275, 11.983], [10.352, 2.043, 10.291], [3.18, 9.298, 13.098], [3.594, 10.123, 8.108], [2.75, 7.057, 5.847], [8.514, 4.863, 10.948], [6.458, 3.688, 9.59], [5.609, 10.075, 10.023], [6.418, 1.572, 5.107], [9.166, 7.465, 5.253], [6.181, 1.365, 11.819], [3.431, 10.082, 6.501], [10.021, 4.987, 5.742], [7.791, 7.989, 5.967], [2.642, 0.963, 6.137], [6.151, 4.342, 5.133], [6.517, 0.387, 7.452], [2.979, 7.995, 14.062], [0.457, 8.946, 11.562], [4.323, 0.391, 9.346], [5.156, 2.419, 12.489], [9.66, 3.036, 7.662], [7.327, 5.066, 9.866], [9.029, 7.041, 8.414], [10.364, 6.546, 5.883], [6.956, 3.012, 5.677], [6.589, 1.735, 8.337], [8.534, 3.008, 5.28], [9.867, 3.431, 6.088], [0.122, 3.898, 12.128], [7.764, 9.033, 12.802], [7.341, 9.453, 5.414], [5.97, 7.473, 23.674], [8.363, 9.222, 21.667], [3.163, 0.472, 23.621], [0.23, 3.868, 17.865], [5.641, 2.223, 21.863], [9.78, 0.469, 22.152], [5.97, 0.473, 23.674], [3.113, 9.223, 21.664], [5.529, 7.561, 17.988], [1.384, 0.569, 16.456], [6.889, 4.183, 19.392], [0.347, 0.477, 18.242], [8.155, 5.783, 16.126], [7.114, 9.222, 23.251], [9.487, 7.433, 20.009], [3.186, 2.003, 19.577], [4.528, 7.472, 22.147], [9.603, 9.378, 18.063], [8.271, 9.277, 19.527], [9.458, 0.459, 20.031], [4.228, 8.399, 15.097], [5.641, 5.722, 21.862], [3.112, 2.224, 21.665], [0.721, 0.469, 23.677], [3.112, 5.726, 21.665], [1.394, 5.419, 18.489], [8.411, 3.973, 23.626], [2.999, 5.911, 19.554], [1.866, 5.72, 23.252], [5.97, 3.974, 23.676], [0.391, 9.221, 21.864], [6.85, 8.872, 16.643], [7.115, 5.722, 23.252], [1.866, 2.22, 23.252], [9.29, 5.513, 17.82], [7.115, 2.221, 23.252], [0.72, 3.97, 23.68], [3.161, 3.972, 23.62], [4.131, 6.11, 17.923], [4.286, 9.247, 17.812], [8.362, 2.223, 21.668], [2.673, 9.52, 16.334], [3.971, 0.464, 15.75], [3.162, 7.473, 23.623], [9.778, 7.47, 22.152], [4.529, 3.973, 22.148], [1.797, 0.423, 19.658], [4.276, 1.902, 17.868], [3.948, 3.969, 19.838], [8.197, 5.597, 19.618], [0.39, 5.72, 21.865], [4.174, 3.936, 15.894], [9.553, 4.035, 19.952], [1.857, 7.54, 19.876], [0.39, 2.221, 21.867], [4.919, 10.251, 14.017], [4.44, 7.581, 19.953], [6.452, 5.836, 17.066], [0.722, 7.47, 23.677], [1.867, 9.219, 23.251], [9.778, 3.97, 22.153], [1.684, 9.039, 17.962], [8.411, 7.473, 23.627], [8.412, 0.471, 23.625], [4.306, 0.387, 20.092], [3.035, 9.21, 19.586], [4.53, 0.474, 22.149], [5.82, 0.639, 17.108], [5.64, 9.223, 21.861], [1.739, 2.61, 18.3], [8.362, 5.724, 21.667], [9.647, 2.095, 17.863], [8.835, 2.047, 12.677], [0.665, 5.596, 14.181], [7.758, 2.32, 14.462], [0.256, 7.395, 18.273], [6.963, 0.135, 18.814], [1.709, 8.228, 15.079], [4.065, 1.439, 13.188], [6.796, 2.348, 17.25], [1.908, 10.462, 11.815], [6.168, 9.006, 13.035], [9.261, 7.567, 16.151], [2.708, 2.452, 16.143], [5.216, 5.578, 14.1], [5.262, 4.02, 17.752], [8.385, 9.427, 14.303], [8.522, 4.238, 15.074], [8.013, 2.204, 19.323], [7.096, 7.479, 19.208], [0.929, 3.849, 16.044]]}, "notes_on_the_results": {"known_limit": "Where our DFT code holds a lanthanide's 4f shell in the core, it uses pslibrary's PAW files with an added f projector. That projector was set by agreement with VASP, so a repeat in VASP isn't wholly independent. "}, "run_times": ["melt and quench of 2 cells with the learned potential PET-MAD, 64 runs (163 atoms): 2,783 to 5,676 s each on 4 vCPUs (AMD EPYC, Intel Xeon).", "r²SCAN relaxation in our DFT code, 128 runs (163 atoms): 131 to 1,271 s each on 16 vCPUs (AMD EPYC, Intel Xeon).", "HSE06 single point in our DFT code, 4 runs (163 atoms): 660 to 1,453 s each on 16 vCPUs (Intel Xeon)."]}